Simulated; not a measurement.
{"formula": "Rb3Mn2Cl8", "space_group": "C2/m", "property": "altermagnetism and spin splitting", "method": {"name": "r²SCAN+U+rVV10 (U = 1.7 eV on Mn)", "program": "dft", "known_error": "Its classing of a given order agreed with a second analysis for all 137 antiferromagnets in our tests, so it is as sure as the calculated order and structure."}, "notes": ["These values belong to the calculated collinear order, which may well not be the real one, and another order would have others.", "The remaining notes are on the crystal's structure and ground state.", "r²SCAN+U+rVV10 can choose the wrong magnetic order, or give one to a crystal that really has none."], "caution": "The crystal's structure or ground state is in some doubt; see the notes after the results.", "values": {"is_altermagnet": false, "largest_spin_moment_within_a_sphere_μB": 4.06}, "structure": {"cell": {"a": 12.603, "b": 6.747, "c": 9.991, "beta": 114.62}, "sites": [["Rb", "2a", 0, 0, 0], ["Rb", "4i", 0.21, 0, 0.6135], ["Mn", "4i", 0.3996, 0, 0.2138], ["Cl", "4i", 0.2576, 0, 0.3045], ["Cl", "4i", 0.3228, 0, 0.9604], ["Cl", "8j", 0.0199, 0.2371, 0.3143]], "relaxed_in": "r²SCAN+U+rVV10 (U = 1.7 eV on Mn)", "starting_structure": "a calculated one from the Alexandria database"}, "ground_state": {"method": "r²SCAN+U+rVV10", "program": "dft", "energy_above_hull_meV_per_atom": 93, "magnetic_order": "antiferromagnetic", "kind_of_order_is_decided_in_this_method": false}, "notes_on_the_results": {"notes": ["In the calculated order, spins are opposed in all of the Mn–Mn pairs at 5.20 Å and in all at 5.52 Å. The real crystal's pattern can be another.", "It isn't an altermagnet, since an inversion takes one spin's atoms to the other's, which makes the two spins' bands the same at every k-point. None of the orders that were searched is one.", "The remaining notes are on the crystal's structure and ground state.", "The crystal's relaxation began in space group R-3m with 13 atoms in the primitive cell, and didn't keep that symmetry.", "The magnetic order is undecided, since the lowest states are too close to rank with confidence.", "The pattern of the opposed spins is in doubt, since the order that was lowest in rougher runs seems to lack a change of structure by which the ground state gained.", "The ground state's Fermi level lies about 0.3 eV below a gap of about 4.0 eV, with 1 hole between them for every 13 atoms.", "The crystal comes out as a metal with its U, which suits insulators: a U favours moments, and an order of charges or orbitals that would open a gap can be missed."]}}